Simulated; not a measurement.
{"formula": "AgSbS2", "space_group": "P2/c", "property": "effective masses", "method": {"name": "r²SCAN without spin–orbit coupling or phonons, as the bare bands' conductivity masses, averaged over each edge's carriers at 300 K", "program": "The DFT code and BoltzTraP2 26.3.1", "known_error": "In our tests against HSE06 with spin–orbit coupling, r²SCAN's mean masses were 8% off for the electrons of 12 semiconductors and 13% off for the holes of nine, which were mostly too light."}, "notes": ["A carrier's mass is the harmonic mean over directions.", "The distance to the next band is the least at one k-point, among the states within 0.1 eV of the edge.", "Spin–orbit coupling on its heavy atoms can change the masses markedly.", "Coordinates of k are in the reciprocal axes of the conventional cell.", "The remaining notes are on the crystal's structure and ground state.", "r²SCAN puts Cu's and Ag's filled d levels too high, so such a compound's gap is typically 0.6 to 1.1 eV too narrow, and can close."], "caution": "The crystal's structure or ground state is in some doubt; see the notes after the results.", "values": {"electron_mass_mₑ": 0.45, "electron_masses_by_direction_mₑ": {"at 8° from a": 0.26, "along b": 0.49, "at 8° from the normal to the ab plane": 1.4}, "electron_density_of_states_mass_mₑ": 1.1, "effective_density_of_conduction_states_at_300_K_per_cm3": 2.7e+19, "conduction_bottom_at": "near k = (0.46, 0.5, −0.6)", "distance_to_the_next_conduction_band_eV": 0.0, "hole_mass_mₑ": 0.58, "hole_masses_by_direction_mₑ": {"at 22° from the normal to the bc plane": 0.38, "at 3° from [10−1]": 0.48, "along b": 2.2}, "hole_density_of_states_mass_mₑ": 1.4, "effective_density_of_valence_states_at_300_K_per_cm3": 4e+19, "valence_top_at": "near k = (0.42, 0.5, −0.41)", "distance_to_the_next_valence_band_eV": 0.0}, "structure": {"cell": {"a": 5.667, "b": 5.777, "c": 12.194, "beta": 116.35}, "sites": [["Ag", "4g", 0.1257, 0.2238, 0.1271], ["Sb", "4g", 0.3909, 0.2622, 0.8772], ["S", "4g", 0.1754, 0.2365, 0.6244], ["S", "4g", 0.3606, 0.3137, 0.3703]], "relaxed_in": "r²SCAN", "starting_structure": "a calculated one from the Alexandria database"}, "ground_state": {"method": "r²SCAN", "program": "dft", "energy_above_hull_meV_per_atom": 32, "magnetic_order": "none"}, "notes_on_the_results": {"notes": ["The remaining notes are on the crystal's structure and ground state.", "The crystal lies 32 meV per atom above another structure of this formula, a measured one (COD 9002733) in space group C2/c."]}, "run_times": {"this_property": ["r²SCAN single point with band energies, 6 runs (16 atoms, 36 k-points): from 17 s (bands at 48 k-points) to 1.8 min (bands at 320 k-points) on 16 vCPUs, summing to 3.7 min.", "r²SCAN single point with band energies (16 atoms, 36 k-points, bands at 1 k-point): 20 s on 4 vCPUs (Intel Xeon).", "BoltzTraP2, band interpolation and Boltzmann transport (16 atoms, 11 bands, 792 irreducible k-points): 20 s on 4 vCPUs (AMD EPYC).", "Together these used 62 vCPU-minutes."]}}